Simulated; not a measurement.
{"formula": "NaNi4P3", "space_group": "P4/mmm", "property": "electric field gradients and quadrupole couplings", "method": {"name": "r²SCAN", "program": "our DFT code", "known_error": "In our tests on 74 crystals, 83 quadrupole couplings of various elements lay typically 10% from the measured ones, and within 25% four times in five, though small ones can be far off."}, "notes": ["The gradients are for atoms at rest. Vzz is the tensor's principal value of largest size. A coupling is the size of eQVzz/h, for the isotope's tabulated quadrupole moment Q (Stone, IAEA, INDC(NDS)-0833, 2021). A site's number counts its element's sites in the structure's order.", "The gradient at Ni is less sure than the known error says. In our repeats of gradients over 0.3 × 10²¹ V/m² that passed our other checks, our DFT code's and VASP's sizes differed by over a quarter at 17 of 48 sites of Ni and 12 of 44 of Ir, against 4% of all others."], "caution": "Some of these results are doubtful; see the notes after them.", "structure": {"cell": {"a": 3.784, "c": 7.146}, "sites": [["Na", "1a", 0, 0, 0], ["Ni", "4i", 0, 0.5, 0.3217], ["P", "1b", 0, 0, 0.5], ["P", "2h", 0.5, 0.5, 0.158]], "relaxed_in": "r²SCAN", "starting_structure": "a calculated one from the Alexandria database"}, "values": {"sites": {"Na": {"Vzz_1e21_V_per_m2": -0.25, "asymmetry": 0.0, "Vzz_axis": "along c", "isotope": "23Na", "quadrupole_coupling_size_MHz": 0.625, "highest_NQR_line_MHz": 0.313}, "Ni": {"Vzz_1e21_V_per_m2": -2.61, "asymmetry": 0.67, "isotope": "61Ni", "quadrupole_coupling_size_MHz": 10.2, "highest_NQR_line_MHz": 5.48}, "P1": {"Vzz_1e21_V_per_m2": 2.03, "asymmetry": 0.0}, "P2": {"Vzz_1e21_V_per_m2": 4.96, "asymmetry": 0.0}}}, "ground_state": {"method": "r²SCAN", "program": "our DFT code", "energy_above_hull_meV_per_atom": 2, "magnetic_order": "none"}, "notes_on_the_results": {"notes": ["At Ni, P1 and P2, a coarser mesh of k-points may change the gradient by up to a quarter, or by 0.04 × 10²¹ V/m² where it is small."]}, "run_times": {"this_property": ["Our DFT code, r²SCAN single point with electric field gradients (8 atoms, 3,600 k-points): 21 s on 16 vCPUs (Intel Xeon).", "Our DFT code, r²SCAN single point with electric field gradients (8 atoms, 1,728 k-points): 43 s on 4 vCPUs (Intel Xeon).", "Together these used 8.5 vCPU-minutes."]}}